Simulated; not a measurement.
{"formula": "Ca3Ir2As3", "space_group": "Cmcm", "property": "optical response and colour of a metal", "method": {"name": "r²SCAN", "program": "dft", "known_error": "In our tests on 21 metals, its reflectance near 633 nm missed the measured one by 4 percentage points in the median, but by 19 to 28 in copper, TiN and AuAl₂, and in an earlier test by 38 in VN."}, "notes": ["The spectrum is that of independent particles, without local fields or spin–orbit coupling. The free electrons' damping isn't calculated, but taken as 0.1 eV. The transitions between bands are smeared by 0.1 eV, and their lifetimes, which would smooth peaks and dips, are left out.", "A reflectance is a flat surface's at normal incidence, and the colour is that of its mirror reflection in daylight. They and ε are means over polarisations. The film is free-standing and has that mean ε, and the sunlight is AM1.5G. The sphere is far smaller than the wavelength, and a value for a range is a mean over photon energy.", "The lowest plasmon is taken as the first energy at which ε₁ rises through zero with an ε₂ under 2, or under 5 if that zero is sharp. The strongest peak of energy loss can lie far higher. Over 8 eV ε₁ often grazes zero, so the plasmon can be many eV wide, and another zero could have counted. Its energy hasn't been tested against measurement."], "structure": {"cell": {"a": 4.31, "b": 10.766, "c": 14.321}, "sites": [["Ca", "4c", 0, 0.1368, 0.25], ["Ca", "8f", 0, 0.4172, 0.1096], ["Ir", "8f", 0, 0.2968, 0.6008], ["As", "4c", 0, 0.8324, 0.25], ["As", "8f", 0, 0.1395, 0.0362]], "relaxed_in": "r²SCAN", "starting_structure": "a calculated one from the Alexandria database"}, "values": {"unscreened_plasma_energy_of_free_electrons_eV": 3.26, "least_unscreened_plasma_energy_over_polarisations_eV": 1.93, "polarisation_of_plasmon_and_onset": "along a", "lowest_plasmon_eV": 15.98, "interband_onset_eV": null, "reflectance_percent": {"450 nm": 35, "550 nm": 41, "633 nm": 43, "650 nm": 43}, "permittivity_at_633_nm": {"ε1": 1.7, "ε2": 12}, "interband_ε2": {"0.5 eV": 43, "0.75 eV": 32, "1 eV": 17, "1.25 eV": 12, "1.5 eV": 14, "2 eV": 11, "3 eV": 7.6, "5 eV": 7.4}, "colour_CIELAB": {"L*": 70, "a*": -2, "b*": 6, "C*": 6}, "sunlight_absorbed_by_an_opaque_piece_percent": 52, "daylight_through_a_10_nm_film_percent": 39, "width_of_hyperbolic_range_eV": 0.0, "absorption_of_a_small_sphere_in_water_um2_per_um3": {"400 to 700 nm": 21, "700 to 1350 nm": 8.0}, "mean_interband_ε2_from_800_to_2500_nm": 22}, "ground_state": {"method": "r²SCAN", "program": "dft", "energy_above_hull_meV_per_atom": 66, "magnetic_order": "none"}, "notes_on_the_results": {"notes": ["The free electrons' plasma energy is 3.26 eV (4.6 along a, 1.9 along b and 2.6 along c). The plasmon is given for light polarised along a, where the crystal conducts best. That polarisation's ε₁ first rises through zero at 2.72 eV, but with an ε₂ of 6.3 that is too damped to count as a plasmon. The lowest zero that is sharp, or has little loss, is the plasmon at 15.98 eV.", "For light polarised along a, the ε₂ of the transitions between bands is already over 1 at 0.3 eV, the lowest energy that is looked at, so no onset is given. A clear window, in which it stays under 1 just above the plasmon, is looked for only where the plasmon lies under 5 eV.", "At 633 nm, by axis, ε is −2.4 + 9.4i along a, 2.6 + 7.8i along b and 5.0 + 18i along c. Depending on the polarisation, it reflects 47% along a, 33% along b and 48% along c, a contrast of 15 points.", "The absorption of a small sphere of it in water has no strong, clear peak between 0.5 and 5 eV. The sphere's plasmon needs ε₁ near −3.5 and a small ε₂.", "From 1.09 eV to 2.75 eV, ε₁ is negative for one polarisation and positive for another, and that is the widest of several such stretches. But to count as hyperbolic it has to be larger in size than ε₂ in both, and no such range is 0.05 eV wide. Within that stretch it comes nearest at 1.52 eV, where ε is −9.7 + 14i along a, 5.8 + 12i along b and 11 + 15i along c."]}, "run_times": {"this_property": ["r²SCAN single point with independent-particle optics (16 atoms, 225 k-points, 256 bands, k·p interpolation between the k-points): 60 s on 16 vCPUs (AMD EPYC)."]}}